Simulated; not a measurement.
{"formula": "SnS", "space_group": "P3m1", "property": "Mössbauer parameters", "of": {"nucleus": "119Sn"}, "method": {"name": "r²SCAN+rVV10", "program": "dft", "known_error": "In our tests its isomer shifts missed 27 measured ones by 0.12 mm/s on average, and its splittings were typically a quarter off, and too large for tin(II)."}, "notes": ["The parameters are for atoms at rest. Velocities are for the γ ray of 23.87 keV. The splitting has the sign of eQVzz, for the excited level's tabulated quadrupole moment Q of −132 mb (Stone, IAEA, INDC(NDS)-0833, 2021).", "The isomer shift is against CaSnO₃ or SnO₂, from the density at the nucleus by a straight line that is fitted to the measured shifts of 27 sites. How well it ranks similar crystals hasn't been tested.", "Spin–orbit coupling is left out, which can move the gradients at and beside Sn. In our tests it moved some heavy elements' by next to nothing, and Bi's in Bi₂Se₃ by over half."], "caution": "The crystal's structure or ground state is in some doubt; see the notes after the results.", "values": {"sites": {"Sn": {"isomer_shift_mm_per_s": 3.18, "quadrupole_splitting_mm_per_s": 1.17, "Vzz_1e21_V_per_m2": -14.2, "asymmetry": 0, "Vzz_axis": "along c"}}}, "structure": {"cell": {"a": 3.754, "c": 4.534}, "sites": [["Sn", "1a", 0, 0, 0], ["S", "1b", "1/3", "2/3", 0.3229]], "relaxed_in": "r²SCAN+rVV10", "starting_structure": "a calculated one from the Alexandria database"}, "ground_state": {"method": "r²SCAN+rVV10", "program": "dft", "energy_above_hull_meV_per_atom": 112, "magnetic_order": "none"}, "notes_on_the_results": {"notes": ["By Löwdin's projections, Sn's valence shell holds 1.78 s and 1.82 p electrons, of which the p orbital along the axis of Vzz holds 0.75 electrons, and the two across it 0.54 each on average. These counts move charge from anions to cations, so they compare only between sites with like neighbours, and to about 0.03 electron. In our tests such counts followed large changes of a gradient, but not always those of about 10%. In a few test crystals an s electron was worth about +3.6 mm/s of shift, and a p electron −0.4.", "The remaining notes are on the crystal's structure and ground state.", "The crystal lies 112 meV per atom above another structure of this formula, a measured one (COD 8104281) in space group Pnma.", "In r²SCAN+rVV10, a gap as narrow as this crystal's is often half the real one, or less."]}, "run_times": {"this_property": ["r²SCAN+rVV10 single point with electric field gradients (2 atoms, 800 k-points): 7 s on 4 vCPUs (Intel Xeon).", "r²SCAN+rVV10 single point (2 atoms, 800 k-points): 8 s on 4 vCPUs (Intel Xeon).", "Together these used 60 vCPU-seconds."]}}